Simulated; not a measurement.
{"formula": "SrNi2P2", "space_group": "I4/mmm", "property": "electron–phonon coupling and superconductivity", "method": {"name": "Harmonic phonons and their coupling to the electrons by linear response in r²SCAN, without spin–orbit coupling, and then the isotropic Eliashberg equations, with an assumed μ* of 0.13, the conventional value (arXiv:cond-mat/9604124), which we take at the phonons' root mean square energy", "program": "dft", "known_error": "In our tests on 39 superconductors it gave 0.3 to 5.5 times the measured transition temperature, and typically 1.3 times, on 20 its λ was typically 1.5 times the value inferred from experiment, and a few metals that hardly superconduct, or don't, got transitions of up to 12 K."}, "notes": ["The mesh of phonons stands for a supercell 12 Å wide. The electrons' smearing of 0.4 eV, with which the phonons were calculated, can hide a weak charge-density wave. For the sums over the Fermi surface, the phonons and their coupling were interpolated onto a much denser mesh.", "Spin fluctuations are left out, and if they are strong here they would lower the transition, or remove it.", "In our test, V and two compounds of Ni got three to five times their measured transitions, and other crystals that are rich in V, Cr or Ni may too.", "Our own script gets the gap at 0 K, which is Δ and not 2Δ, from the isotropic transition by Mitrović's fit, the coherence length from that gap, and the penetration depth from λ and the plasma energy, as means over directions for a crystal without defects."], "structure": {"cell": {"a": 3.887, "c": 11.105}, "sites": [["Sr", "2a", 0, 0, 0], ["Ni", "4d", 0, 0.5, 0.25], ["P", "4e", 0, 0, 0.3485]], "relaxed_in": "r²SCAN", "starting_structure": "a calculated one from the Materials Project"}, "values": {"electron_phonon_coupling_lambda": 0.6, "lambda_by_the_element_that_moves": {"Sr": 0.13, "Ni": 0.29, "P": 0.18}, "three_lowest_branches_share_of_lambda_percent": 35, "most_strongly_coupled_share_of_the_zone_that_gives_half_of_lambda_percent": 42, "superconducting_temperature_K": 2.7, "superconducting_temperature_at_other_mu_star_K": {"0.10": 4.0, "0.16": 1.7}, "superconducting_temperature_anisotropic_K": 3.0, "superconducting_temperature_by_mcmillans_formula_K": 3.1, "superconducting_temperature_by_allen_and_dynes_formula_K": 3.2, "superconducting_gap_meV": 0.42, "gap_spread_percent": 55, "london_penetration_depth_nm": 51, "coherence_length_nm": 160, "sommerfeld_coefficient_with_phonon_enhancement_mJ_per_K2_per_mol_of_formula_units": 11, "states_of_both_spins_at_fermi_level_per_eV_per_atom": 0.58, "plasma_energy_eV": 4.9, "root_mean_square_fermi_speed_1e6_m_per_s": 0.52, "coupling_weighted_logarithmic_mean_phonon_energy_meV": 16, "coupling_weighted_root_mean_square_phonon_energy_meV": 21, "lambda_times_mean_square_phonon_energy_meV2": 280, "phonon_energy_below_which_half_of_lambda_lies_meV": 14, "highest_phonon_energy_meV": 43}, "measured": ["Measured on SrNi2P2 (phase not stated): superconducting temperature 1.4 K (single crystal).", "Measured on SrNi2P2 (Immm): superconducting temperature 1.4 K."], "ground_state": {"method": "r²SCAN", "program": "dft", "energy_above_hull_meV_per_atom": 0, "magnetic_order": "none"}, "notes_on_the_results": {"notes": ["The anisotropic transition temperature is from equations that let the gap vary over the Fermi surface, and follow the density of states away from the Fermi level. At a quarter of that temperature, the middle 90% of the states at the Fermi level have gaps of 0.34 to 0.58 meV, a spread of 55% of their mean.", "With an eighth of the points on the mesh for the Fermi surface, λ comes out within 1%, and the transition within 0.1 K. The full mesh's density of states is within 3% of the converged one. The phonons' own mesh wasn't refined. The phonons were calculated directly at none of the wavevectors that would double the primitive cell, so an instability there could be missed.", "The remaining notes are on the crystal's structure and ground state.", "The crystal's relaxation began in space group Immm with 15 atoms in the primitive cell, and ended within 0.03 Å of the higher symmetry of space group I4/mmm."]}, "run_times": {"this_property": ["r²SCAN single point, 2 runs (5 atoms): 4 s (100 k-points) and 14 s (972 k-points) on 4 vCPUs.", "r²SCAN relaxation (5 atoms, 512 k-points, 2 steps): 5 s on 4 vCPUs (AMD EPYC 9R45).", "r²SCAN DFPT electron–phonon coupling with its ground state, Boltzmann resistivity and Eliashberg equations (5 atoms, 9×9×9 k-mesh, 3×3×3 q-mesh, 22×22×22 fine k- and q-mesh): 12 min on 60 vCPUs (Intel Xeon).", "Together these used 12 vCPU-hours."]}}